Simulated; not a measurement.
{"formula": "Sc3Hf", "space_group": "Pmm2", "property": "plasma frequency and Fermi velocity", "method": {"name": "r²SCAN", "program": "The DFT code and BoltzTraP2 26.3.1", "known_error": "In our tests on 28 metals, its plasma frequencies missed the measured ones by 13% in the median and were mostly too high, most of all in the magnets Fe and FeSn, at 1.7 and 2.6 times the measured."}, "notes": ["BoltzTraP2 interpolated the bands from 192 irreducible k-points. The sums over the Fermi surface are at 300 K, without spin–orbit coupling. The plasma frequency is Drude's, unscreened. All electrons are taken to have one mean free path λ, which isn't calculated. Correlations that make electrons heavier are left out.", "These are the figures of the magnetic order that is given, and can change much with that order.", "The remaining notes are on the crystal's structure and ground state.", "r²SCAN can give a metal moments that are too large, or that the real one lacks, and can choose the wrong order."], "caution": "The crystal's structure or ground state is in some doubt; see the notes after the results.", "values": {"plasma_frequency_eV": 2.41, "rms_fermi_velocity_1e5_m_per_s": 2.16, "resistivity_times_mean_free_path_1e-16_ohm_m2": 19.3, "lowest_plasma_frequency_eV": 1.69, "highest_plasma_frequency_eV": 2.72, "resistivity_times_mean_free_path_along_best_axis_1e-16_ohm_m2": 15.0, "resistivity_times_mean_free_path_along_worst_axis_1e-16_ohm_m2": 39.7}, "structure": {"cell": {"a": 3.258, "b": 5.161, "c": 5.692}, "sites": [["Sc", "1a", 0, 0, 0], ["Sc", "1b", 0, 0.5, 0.3337], ["Sc", "1c", 0.5, 0, 0.511], ["Hf", "1d", 0.5, 0.5, 0.8377]], "relaxed_in": "r²SCAN", "starting_structure": "a calculated one from the Alexandria database"}, "ground_state": {"method": "r²SCAN", "program": "dft", "energy_above_hull_meV_per_atom": 44, "magnetic_order": "antiferromagnetic"}, "notes_on_the_results": {"notes": ["The plasma frequency is 2.72 eV along b, 2.67 along a and 1.69 along c, with a root mean square of 2.41. On their own k-mesh, these sums have 1.13 states per eV and atom at the Fermi level.", "The resistivity times λ is 15.0 × 10⁻¹⁶ Ω m² along b, 15.7 along a and 39.7 along c, with a harmonic mean of 19.3.", "The remaining notes are on the crystal's structure and ground state.", "Another structure of this formula, one from Alexandria in space group Imm2, lies 6 meV per atom below the crystal."]}, "run_times": {"this_property": ["r²SCAN single point with band energies, 3 runs (8 atoms, 1,176 k-points, spin-polarised): from 2.3 min (bands at 320 k-points) to 2.6 min (bands at 192 k-points) on 16 vCPUs (Intel Xeon), summing to 7.2 min.", "BoltzTraP2, band interpolation and Boltzmann transport, 2 runs (8 atoms, 16 bands): 4 s (78 irreducible k-points) and 4 s (192 irreducible k-points) on 4 vCPUs (AMD EPYC).", "Together these used 1.9 vCPU-hours."]}}